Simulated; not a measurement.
{"formula": "Rb2KCo2F7", "space_group": "Imm2", "property": "magnetic ground state among collinear orders", "method": {"name": "r²SCAN+U (U = 2.3 eV on Co)", "program": "dft", "known_error": "On oxides and halides with a U in our tests, it told rightly whether a magnet has a net moment or is an antiferromagnet in 158 of 184, missed measured ordered moments by 0.3 μB on average, and gave an order to 10 of 11 that really have none. Its competing phases and elements may have used any of our builds. Put on one zero, their energies agreed within 0.13 meV per atom in nine of ten, but about one magnetic run in fifty ended in another state."}, "notes": ["The moments are spins alone, and a site's is that within a sphere whose radius is about 0.4 of its atom's shortest bond.", "A label such as F3 counts that element's sites, in the structure's order.", "In our tests on five chlorides and bromides, the gap in r²SCAN with a U was up to 1.5 eV too narrow. We have tested no fluoride, whose gap may be several eV too narrow.", "With a U, an order of the d orbitals can distort a crystal far more than it really does."], "caution": "Some of these results are doubtful; see the notes after them.", "structure": {"cell": {"a": 4.104, "b": 21.818, "c": 4.104}, "sites": [["Rb", "4d", 0, 0.1841, 0], ["K", "2a", 0, 0, 0.0055], ["Co", "4d", 0, 0.407, 0.0014], ["F", "2b", 0, 0.5, 0.9976], ["F", "4d", 0, 0.0911, 0.5021], ["F", "4d", 0, 0.3138, 0.0034], ["F", "4d", 0, 0.4088, 0.5015]], "relaxed_in": "r²SCAN+U (U = 2.3 eV on Co)", "starting_structure": "a calculated one from the Alexandria database"}, "values": {"magnetic_order": "antiferromagnetic", "kind_of_order_is_decided_in_this_method": true, "net_moment_μB_per_formula_unit": 0.0, "site_moments_μB": {"Co": [2.63, -2.63], "F3": [0.03, -0.03]}, "list_of_orders": [{"order": "the ground state's order (spins opposed in all of the Co–Co pairs at 4.07 Å, all at 4.11 Å and half at 7.43 Å)", "energy_meV_per_magnetic_atom": -39}, {"order": "spins opposed in none of the Co–Co pairs at 4.07 Å, all at 4.11 Å and half at 7.43 Å", "energy_meV_per_magnetic_atom": -32}, {"order": "spins opposed in all of the Co–Co pairs at 4.07 Å, half at 4.11 Å and half at 7.43 Å", "energy_meV_per_magnetic_atom": -24}, {"order": "spins opposed in none of the Co–Co pairs at 4.07 Å, half at 4.11 Å and half at 7.43 Å", "energy_meV_per_magnetic_atom": -16.6}, {"order": "parallel spins", "energy_meV_per_magnetic_atom": 0}]}, "ground_state": {"method": "r²SCAN+U", "program": "dft", "energy_above_hull_meV_per_atom": 0}, "notes_on_the_results": {"notes": ["By their coarse meshes of k-points, the list's energies can be several meV off.", "The crystal's structure is within 0.1 Å of space group I4/mmm.", "The crystal's relaxation began in space group I4/mmm with 12 atoms in the primitive cell, and didn't keep that symmetry.", "Spins are opposed in all of the Co–Co pairs at 4.06 Å and in all at 4.10 Å. The pairs that F bridges at over 140° are Co–F–Co at 4.06 Å (179°) and 4.10 Å (178°), all opposed.", "This is the lowest state found from 11 collinear starts. The list's distances and energies, per Co, are from rougher runs with fewer k-points, on the structure relaxed from parallel spins. With the two compared states relaxed and with the full k-points, this state lies 39 meV per Co below parallel spins. The list leaves out further states, from −7.8 up.", "The electrons with a U may settle in several states, and this is the lowest that a search found in this cell. The orbitals with a U have less symmetry than the starting structure, and the atoms were free to follow. A run that starts from free atoms' orbitals, with high parallel spins, ends instead in another insulating state. That lies 36 meV per atom above the lowest state that a search of the orbitals finds, with both on a starting guess that a learned potential had relaxed and DFT hadn't."]}}